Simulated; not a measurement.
{"formula": "BaCuFeAmO5", "space_group": "P4mm", "property": "refractive index and optical absorption", "method": {"name": "r²SCAN+U by independent particles, moved to HSE06's gap, without excitons, local fields, phonons or spin–orbit coupling", "program": "dft", "known_error": "In our test on PbTe, whose gap spin–orbit coupling nearly closes, this method falsely made it a solar cell of 28% efficiency."}, "notes": ["Spin–orbit coupling, which is left out, splits a partly filled f shell, and may change the gap and this spectrum markedly.", "HSE06 can hold up moments and open a false gap in a compound that is really a metal, as many with one d electron or a mixed valence are.", "The onsets share the error of HSE06's gap. We have no test on such magnets, and in our tests on four magnetic dioxides of actinides HSE06 missed the measured gap by 0.3 eV on average.", "The remaining notes are on the crystal's structure and ground state.", "Nearly all the compounds of Am from which the hull is built are copies of like elements' compounds, so a missing competing phase is likelier than usual.", "r²SCAN binds monovalent Cu in oxides too weakly against divalent Cu and the metal, by about 0.1 eV for each Cu atom in our test against measurement. So it makes Cu₂O unstable against CuO and Cu, though the real one is stable.", "A partly filled 5f shell has several states in r²SCAN, and a calculation can end in one that is up to 0.1 eV per atom above the lowest, with another gap and another ranking of the magnetic orders. In our tests against measurement, r²SCAN bound trivalent americium too weakly, by about 0.8 eV for each Am atom, and tetravalent by 0.4. So it can make americium divalent where it really isn't.", "The ground state's moments on americium are the spins alone, without the orbital moments that spin–orbit coupling brings. In trivalent americium, the usual kind, the orbital moment cancels the spin, so americium may really have no moment.", "r²SCAN puts the filled 5f levels of americium too high and the empty ones too low, so the real gap may be much wider than r²SCAN's, as it was by 1.5 to 2 eV in our tests of three dioxides.", "r²SCAN+U can choose the wrong magnetic order, or give one to a crystal that really has none."], "caution": "Some of these results are doubtful; see the notes after them.", "structure": {"cell": {"a": 3.903, "c": 7.792}, "sites": [["Ba", "1a", 0, 0, 0], ["Cu", "1b", 0.5, 0.5, 0.2569], ["Fe", "1b", 0.5, 0.5, 0.7184], ["Am", "1a", 0, 0, 0.4685], ["O", "1b", 0.5, 0.5, 0.9555], ["O", "2c", 0.5, 0, 0.278], ["O", "2c", 0.5, 0, 0.6558]], "relaxed_in": "r²SCAN+U (U = 2.5 eV on Fe)", "starting_structure": "a guess, made by putting other elements into another crystal's structure, with its cell estimated from like compounds, by learned potentials and a fit to DFT's volumes"}, "values": {"refractive_index_at_long_wavelengths": 2.53, "electronic_permittivity": 6.41, "refractive_index_at_589_nm": 3.59, "refractive_index_at_589_nm_by_polarisation": {"across c": 4.03, "along c": 2.49}, "birefringence_at_long_wavelengths": 0.538, "birefringence_at_589_nm": 1.664, "abbe_number": null, "onset_of_direct_absorption_at_1_per_μm_eV": 2.07, "onset_above_band_gap_eV": 0.2, "onset_of_direct_absorption_at_10_per_μm_eV": 2.24, "direct_absorption_at_589_nm_per_μm": 3.8, "efficiency_of_an_ideal_solar_cell_0.5_μm_thick_by_direct_absorption_percent": 18.6}, "ground_state": {"method": "r²SCAN+U", "program": "dft", "energy_above_hull_meV_per_atom": 18, "magnetic_order": "antiferromagnetic"}, "notes_on_the_results": {"notes": ["Spin–orbit coupling takes much of r²SCAN+U's gap, so this spectrum, which lacks it, may be far from the real one.", "Every transition is moved up by 1.83 eV, which makes the least direct gap 2.07 eV, as in HSE06. The band gap in HSE06 is 1.87 eV, and without phonons nothing is absorbed between the two.", "The transition across r²SCAN+U's least direct gap is forbidden or nearly so: its Kane energy 2|p|²/m is under 0.01 eV. No transition at that point up to 3.0 eV higher has a mean Kane energy of 1 eV.", "Some polarisation reaches 1 per μm at 2.07 eV, and at 2.24 eV all of them do, a spread of 0.16 eV. By axis, it is first reached at 2.07 eV across c and 2.24 eV along c.", "Up to 9 eV, the mean ε₂, smoothed by 0.1 eV, has peaks of 12 at 2.4 eV, 5.4 at 3.3 eV, 1.7 at 4.4 eV and 3.8 at 6.4 eV.", "Light of 589 nm lies above the direct gap, so the index there is the real part of a complex one, which we haven't tested and which can change fast with the wavelength. The mean index doesn't rise from 656 nm to 486, where it is 3.03 and 1.72, so it has no Abbe number.", "Sunlight (AM1.5G) offers 17.8 mA/cm² above the band gap of 1.87 eV, of which a film 500 nm thick on a mirror, with no reflection at its front, absorbs 13.0 by direct transitions. With only the radiative loss of a perfect absorber with that gap, a film's efficiency would be 18.6%. That is as uncertain as the absorption near the edge.", "The shift exceeds the gap that it corrects, so the strength of the absorption near the edge is uncertain. Where that absorption is strong, the index is uncertain too, even at long wavelengths. In a magnet one shift for all transitions is crude, and those within an ion's own shell, which colour many such crystals, are missing. With Am, spin–orbit coupling could lower the edge by anything from almost nothing to about 1.2 eV, and no value from this spectrum is corrected for that. If p, d or f levels of Am form a band edge, spin–orbit coupling mixes them, which can brighten a weak or forbidden transition, though not one that parity forbids, and can shrink the spread between polarisations. r²SCAN+U misplaces the f levels of Am, so the transitions from or to them are unreliable.", "The order of its spins splits polarisations that the given structure makes alike, so the spread of the onsets is unsure, and the birefringence may owe something to that order."]}, "run_times": {"this_property": ["HSE06 single point with band energies, 2 runs (18 atoms, 32 k-points, bands at 3 k-points, spin-polarised): 6.8 min each on 16 vCPUs (Intel Xeon).", "PBEsol+U single point, 2 runs (18 atoms, 18 k-points, spin-polarised): 31 to 51 s each on 4 vCPUs (Intel Xeon).", "PBEsol+U search for the lowest filling of the orbitals (18 atoms, 18 k-points, spin-polarised, light settings): 1.8 min on 4 vCPUs (Intel Xeon).", "r²SCAN+U single point with independent-particle optics, 2 runs (18 atoms, 392 k-points, spin-polarised): 3.9 min (1 k-point for the optics, 65 empty bands) and 47 min (97 empty bands, k·p interpolation between the k-points) on 16 vCPUs (Intel Xeon).", "Together these used 17 vCPU-hours."]}}